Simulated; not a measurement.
{"formula": "K3HSe2O8", "space_group": "C2/c", "property": "surface energy and band edges", "of": {"face": "(2 0 -1)", "termination": "half a plane of H, with O at 0.44 Å beneath it as cut"}, "method": {"name": "r²SCAN on a slab, with HSE06 for the band edges that are marked so", "program": "dft", "known_error": "In our tests on ten faces, ionisation energies were on average 0.4 eV off in HSE06 and 0.8 in r²SCAN, and up to 1.1 and 1.7 too low (MgO), and seven faces' affinities 0.3 and 0.4 eV off on average, and up to 0.9 and 1.2; the surface energy is untested."}, "notes": ["The band edges are the crystal's own, and leave out the face's states in the gap.", "The cut leaves half of one plane on each side, and a face that ends in a whole plane can have very different values.", "The cut breaks 18.4 K–O (2.76 to 3.27 Å) and 1.5 H–O (1.21 Å) bonds per nm², besides 3.1 K–O (3.19 Å) contacts, for the two new faces together.", "The slab is bare and stoichiometric. A learned potential (PET-OMat) chose its cut and starting positions, from which r²SCAN relaxed it, with its middle held. A reconstruction may have been missed.", "The remaining notes are on the crystal's structure and ground state.", "The gap in r²SCAN is typically 20 to 30% too narrow, by our tests."], "caution": "Some of these results are doubtful; see the notes after them.", "structure": {"cell": {"a": 14.928, "b": 5.904, "c": 10.088, "beta": 103.78}, "sites": [["K", "4e", 0, 0.2391, 0.25], ["K", "8f", 0.1947, 0.2662, 0.6518], ["H", "4a", 0, 0, 0], ["Se", "8f", 0.1166, 0.2293, 0.9612], ["O", "8f", 0.0015, 0.1739, 0.9364], ["O", "8f", 0.1287, 0.4624, 0.8808], ["O", "8f", 0.155, 0.2506, 0.1267], ["O", "8f", 0.1592, 0.0082, 0.9001]], "relaxed_in": "r²SCAN", "starting_structure": "a measured one from the Crystallography Open Database", "slab": {"atoms": 168, "thickness_A": 19.9, "surface_cell": {"a": 11.42, "b": 11.81, "gamma": 105.0}}}, "values": {"surface_energy_J_per_m2": 0.22, "ionisation_energy_eV": 7.48, "electron_affinity_eV": 2.83, "ionisation_energy_hse06_eV": 8.36, "electron_affinity_hse06_eV": 2.44, "gap_at_face_eV": 4.01, "filled_surface_states_above_valence_top_eV": 0.64, "tensile_surface_stress_averaged_over_directions_N_per_m": 0.3, "outer_atoms_move_out_from_slab_middle_A": {"H": -0.48}}, "ground_state": {"method": "r²SCAN", "program": "dft", "energy_above_hull_meV_per_atom": 0, "magnetic_order": "none"}, "notes_on_the_results": {"notes": ["Relaxing moves H atoms by up to 2.4 Å, so the values are of a face that has rearranged, and may no longer end as it was cut."]}, "run_times": {"this_property": ["The learned potential PET-OMat, first guess at the structure, which DFT may not use (28 atoms): 13 s on 4 vCPUs (AMD EPYC).", "The learned potential PET-OMat, screening and relaxations of candidate slabs, 4 runs: from 4.3 min (at most 200 atoms, 1 face) to 18 min (at most 128 atoms, 14 faces) on 16 vCPUs, summing to 36 min.", "r²SCAN relaxation in a fixed cell, 8 runs (cell with vacuum): from 27 s (56 atoms, 6 k-points, 6 steps) to 3.1 min (168 atoms, 6 k-points, 10 steps) on 16 vCPUs (AMD EPYC), summing to 14 min.", "r²SCAN single point, 16 runs: from 11 s (56 atoms, 24 k-points) to 2.1 min (168 atoms, 6 k-points, cell with vacuum) on 16 vCPUs, summing to 14 min.", "r²SCAN single point (28 atoms, 32 k-points): 22 s on 4 vCPUs (Intel Xeon).", "r²SCAN single point with band energies, 4 runs (cell with vacuum): from 61 s (84 atoms, 8 k-points, bands at 18 k-points) to 5.0 min (168 atoms, 6 k-points, bands at 17 k-points) on 16 vCPUs, summing to 13 min.", "r²SCAN single point with band energies, 2 runs (28 atoms, bands at 1 k-point): 6 s (15 k-points) and 25 s (24 k-points) on 4 vCPUs.", "HSE06 single point, 5 runs: from 11 s (28 atoms, 15 k-points) to 5.7 min (112 atoms, 4 k-points, cell with vacuum) on 16 vCPUs (AMD EPYC), summing to 14 min.", "Together these used 24 vCPU-hours.", "These runs were for 4 cuts of its faces together."]}}